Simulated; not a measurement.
{"formula": "Y7Rh2Pd2", "space_group": "Imm2", "property": "relaxed structure and formation energy", "method": {"name": "r²SCAN", "program": "dft", "known_error": "On alloys and other crystals with few anions or none in our tests, it missed measured formation enthalpies by 0.05 eV per atom and volumes by 1.5% on average. Its competing phases and elements may have used any of our builds. Put on one zero, their energies agreed within 0.13 meV per atom in nine of ten, but about one magnetic run in fifty ended in another state."}, "notes": ["A learned potential took the relaxation's first steps, and DFT finished it. No distortion of lower symmetry was looked for, except any that an order of spins or orbitals brings, so the crystal may be unstable against one.", "The hull is built from a list of measured and predicted phases of these elements, in the same method. Most of those were relaxed by a learned potential and then loosely by DFT, which in a few left the potential's cell as it was.", "In our tests the cohesive energies of 22 transition metals missed by 0.4 eV per atom on average, and a compound carries its elements' errors in proportion.", "The states at the Fermi level are averaged over about 0.1 eV.", "A label such as Y1 counts that element's sites, in the structure's order.", "The formation energy is relative to hcp Y (ferromagnetic in r²SCAN, unlike the real metal; the moments lower that metal by about 40 meV per Y atom), fcc Rh and fcc Pd (ferromagnetic in r²SCAN, unlike the real metal; the moments lower that metal by about 10 meV per Pd atom).", "Our list of phases has no other structure of this formula, so none was compared.", "r²SCAN can give a metal moments that are too large, or that the real one lacks, and can choose the wrong order."], "caution": "Some of these results are doubtful; see the notes after them.", "structure": {"cell": {"a": 3.839, "b": 15.24, "c": 9.413}, "sites": [["Y", "2a", 0, 0, 0], ["Y", "4d", 0, 0.1171, 0.3894], ["Y", "4d", 0, 0.3091, 0.5976], ["Y", "4d", 0, 0.3726, 0.2365], ["Rh", "4d", 0, 0.2392, 0.8914], ["Pd", "2a", 0, 0, 0.635], ["Pd", "2b", 0, 0.5, 0.7265]], "relaxed_in": "r²SCAN", "before_relaxation": {"source": "a calculated one from the Alexandria database", "space_group": "Imm2", "cell": {"a": 3.866, "b": 15.177, "c": 9.462}, "sites": [["Y", "2a", 0, 0, 0], ["Y", "4d", 0, 0.117, 0.3949], ["Y", "4d", 0, 0.3109, 0.6031], ["Y", "4d", 0, 0.3708, 0.2413], ["Rh", "4d", 0, 0.2392, 0.8968], ["Pd", "2a", 0, 0, 0.6426], ["Pd", "2b", 0, 0.5, 0.7288]]}}, "values": {"formation_energy_eV_per_atom": -0.659, "energy_above_hull_meV_per_atom": 49, "cohesive_energy_eV_per_atom": 5.02, "band_gap_eV": 0.0, "states_at_fermi_level_per_eV_per_atom": 0.79, "unenhanced_sommerfeld_coefficient_mJ_per_K2_per_mol_of_atoms": 1.86, "density_g_per_cm3": 6.28, "volume_Å3_per_atom": 25.04, "magnetic_order": "ferromagnetic", "kind_of_order_is_decided_in_this_method": false, "net_moment_μB_per_formula_unit": 0.85, "dimensions_of_bonding": 3, "is_polar": true, "nearest_neighbours_Å": {"Y–Rh": 2.83, "Y–Pd": 2.87}, "neighbours": {"Y1": "3 Pd (2 at 2.87 and 1 at 3.44 Å, the nearest two 84° apart) and 8 Y (4 at 3.60 and 4 at 3.69 Å)", "Y2": "2 Rh at 2.91 Å, 3 Pd (1 at 2.92 and 2 at 3.04 Å) and 4 Y (1 at 3.52, 2 at 3.53 and 1 at 3.57 Å)", "Y3": "3 Rh (2 at 2.83 and 1 at 2.96 Å), 1 Pd at 3.15 Å and 8 Y at 3.52 to 3.61 Å", "Y4": "2 Pd at 2.89 Å, 2 Rh at 2.95 Å and 10 Y at 3.53 to 3.88 Å [1 more Rh at 3.83 Å]", "Rh": "7 Y at 2.83 to 2.96 Å", "Pd1": "7 Y (4 at 2.89, 2 at 2.92 and 1 at 3.44 Å)", "Pd2": "8 Y (2 at 2.87, 4 at 3.04 and 2 at 3.15 Å)"}, "shortest_distances_of_other_pairs_Å": {"Rh–Rh": 3.84, "Pd–Pd": 3.84}, "lowest_mixture_of_other_formulas": [{"formula": "Y5Rh2", "space_group": "C2/c", "share_of_atoms": 0.636, "formation_energy_eV_per_atom": -0.586, "structure_is_by_analogy": true}, {"formula": "YPd", "space_group": "Cmcm", "share_of_atoms": 0.364, "formation_energy_eV_per_atom": -0.921, "structure_is_from": "the Materials Project"}], "energy_above_that_mixture_meV_per_atom": 49}, "notes_on_the_results": {"notes": ["The magnetic order is undecided, since a rougher run with opposed spins, which are slight within the atomic spheres, ended near or below parallel spins and wasn't followed up."]}, "run_times": {"relaxation_and_ground_state": ["The learned potential PET-MAD, first guess at the structure, which DFT may not use (11 atoms): 10 s on 4 vCPUs (AMD EPYC).", "r²SCAN single point, 8 runs (11 atoms): from 21 s (135 k-points, light settings) to 78 s (160 k-points, spin-polarised, light settings) on 4 vCPUs (AMD EPYC), summing to 7.0 min.", "r²SCAN single point, 4 runs (spin-polarised): from 48 s (22 atoms, 72 k-points, light settings) to 1.8 min (22 atoms, 80 k-points, light settings) on 16 vCPUs (AMD EPYC), summing to 4.7 min.", "r²SCAN relaxation, 2 runs (11 atoms, 144 k-points): 17 s (4 steps) and 61 s (spin-polarised, 6 steps) on 16 vCPUs (AMD EPYC).", "r²SCAN single point with band energies (11 atoms, 320 k-points, bands at 160 k-points, spin-polarised): 89 s on 16 vCPUs (AMD EPYC).", "Together these used 2.5 vCPU-hours."]}}